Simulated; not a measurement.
{"formula": "FeAsP", "space_group": "P2_1/c", "property": "lattice thermal conductivity", "of": {"temperature_K": 300}, "method": {"name": "the phonons' Boltzmann equation with three-phonon, four-phonon and isotope scattering, and wave-like tunnelling between branches, on forces from r²SCAN", "program": "The DFT code, phono3py 4.13 and FourPhonon 1.3, with our own scripts for the force constants", "known_error": "In our test of r²SCAN near 300 K on 44 crystals that are bonded in three dimensions, it lay typically 13% above single crystals' measured values and 50% above polycrystals', and one in ten was off by a factor of 2."}, "notes": ["As and P are ordered here on sites with like surroundings, over which a real sample may mix them at random. The conductivity is the ordered model's. Scattering by disorder is left out, so the disordered alloy's may be several times lower, above all where it mixes unlike masses.", "The conductivity is a mean over directions, for the perfect lattice as it is at 0 K, whether or not that survives to this temperature.", "The force constants were fitted to the forces in 118 randomly displaced supercells, with Born charges found by perturbation theory with r²SCAN.", "The strongest bonds set the cubic forces' share, which says little of a loosely held atom.", "The carriers' medians are weighted by the heat that each mode carries, and that of the free path needn't be the product of the other two. These medians follow whichever modes still carry the heat, so more scattering can raise them.", "Branches are counted from the lowest at each wavevector.", "The phonons' mesh has 729 wavevectors, and a listed mode's share of the heat is that of all its equivalent wavevectors together. The modes nearest Γ also stand for the longer waves that the mesh misses, so their shares, and those of the lowest frequencies, depend on the mesh.", "The grains' walls are taken to scatter every phonon. The values by axis within one grain include tunnelling.", "Wavevectors q are in the reciprocal axes of the conventional cell.", "The remaining notes are on the crystal's structure and ground state.", "r²SCAN puts the magnetic metals Cr, Fe and Co too low in energy beside many of their compounds, so one that has been made can seem unstable, most of all where that element is among its competing phases."], "values": {"conductivity_W_per_m_K": 32, "conductivity_by_axis_W_per_m_K": {"a": 26, "b": 35, "c": 34}, "principal_conductivities_W_per_m_K": [26, 35, 36], "isotopically_pure_conductivity_W_per_m_K": 33, "conductivity_in_100_nm_grains_W_per_m_K": 17, "conductivity_by_axis_within_one_100_nm_grain_W_per_m_K": {"a": 14, "b": 19, "c": 17}, "frequency_below_which_heat_is_carried_in_100_nm_grains_cm-1": {"50%": 137, "90%": 271}, "percent_of_heat_by_the_lowest_three_branches_in_100_nm_grains": 59, "lattice_thermal_diffusivity_mm2_per_s": 13, "isochoric_heat_capacity_MJ_per_m3_K": 2.57, "heat_carriers": {"median_free_path_nm": 88, "median_speed_km_per_s": 3.9, "median_lifetime_ps": 21, "percent_of_heat_capacity_that_carries_half_the_heat": 1.9}, "frequency_below_which_heat_is_carried_cm-1": {"50%": 111, "90%": 220}, "percent_of_heat_by_frequency_cm-1": {"0 to 50": 13, "50 to 100": 29, "100 to 150": 34, "150 to 200": 12, "200 to 250": 4, "250 to 300": 5, "over 300": 3}, "percent_of_heat_by_branch": {"1": 28, "2": 23, "3": 23, "4": 4, "5": 4, "6": 2, "7 to 36": 16}, "modes_that_carry_the_most_heat": [{"branch": 3, "at": "q = (0, 0, 1/9)", "equivalent_wavevectors": 2, "frequency_cm-1": 55, "speed_km_per_s": 7.4, "lifetime_ps": 110, "percent_of_heat": 2.3}, {"branch": 1, "at": "q = (0, 1/9, 0)", "equivalent_wavevectors": 2, "frequency_cm-1": 25, "speed_km_per_s": 3.8, "lifetime_ps": 300, "percent_of_heat": 1.6}, {"branch": 3, "at": "q = (0, 1/9, 1/9)", "equivalent_wavevectors": 4, "frequency_cm-1": 76, "speed_km_per_s": 7.6, "lifetime_ps": 37, "percent_of_heat": 1.4}, {"branch": 3, "at": "q = (0, 1/9, 0)", "equivalent_wavevectors": 2, "frequency_cm-1": 51, "speed_km_per_s": 7.8, "lifetime_ps": 61, "percent_of_heat": 1.3}, {"branch": 2, "at": "q = (1/9, 0, 0)", "equivalent_wavevectors": 2, "frequency_cm-1": 33, "speed_km_per_s": 4.5, "lifetime_ps": 140, "percent_of_heat": 1.2}, {"branch": 2, "at": "q = (0, 1/9, 1/9)", "equivalent_wavevectors": 4, "frequency_cm-1": 48, "speed_km_per_s": 4.8, "lifetime_ps": 73, "percent_of_heat": 1.1}, {"branch": 3, "at": "q = (1/9, 1/9, 0)", "equivalent_wavevectors": 4, "frequency_cm-1": 70, "speed_km_per_s": 7.2, "lifetime_ps": 32, "percent_of_heat": 1.1}, {"branch": 2, "at": "q = (1/9, 0, −1/9)", "equivalent_wavevectors": 2, "frequency_cm-1": 32, "speed_km_per_s": 4.5, "lifetime_ps": 140, "percent_of_heat": 1.1}], "heat_capacity_weighted_anharmonic_linewidth_percent_of_frequency": 0.26, "cubic_forces_at_classical_thermal_displacements_percent_of_harmonic": 11, "four_phonon_percent_of_heat_carrying_phonons_scattering": 3, "tunnelling_percent_of_conductivity": 0}, "structure": {"cell": {"a": 5.595, "b": 5.799, "c": 5.807, "beta": 118.77}, "sites": [["Fe", "4e", 0.2399, 0.0064, 0.4917], ["As", "4e", 0.3353, 0.6311, 0.6659], ["P", "4e", 0.1592, 0.1372, 0.8147]], "relaxed_in": "r²SCAN", "starting_structure": "a calculated one from the Alexandria database"}, "ground_state": {"method": "r²SCAN", "program": "dft", "energy_above_hull_meV_per_atom": 33, "magnetic_order": "none"}, "notes_on_the_results": {"notes": ["The direction of the lowest principal value lies 1° from a.", "The conductivity would be 3% higher without four-phonon scattering, and 1% lower in the relaxation-time approximation.", "Our own correction for the longest sound waves, which phono3py's mesh samples poorly, gives 10% of the conductivity.", "By the fitted force constants, the lowest optical mode at Γ is 129 cm⁻¹, with 66% of its kinetic energy on As, 20% on Fe and 14% on P; and the lowest mode of the waves that double the cell, at q = (0, 1/2, 0), is 106 cm⁻¹, moving the atoms mostly along a, with 58% of its kinetic energy on As, 24% on Fe and 18% on P. A mode can be low because its atoms are heavy, so these shares needn't show which atom is held most loosely.", "A separate calculation of its harmonic spectrum, by frozen waves, found no imaginary mode at its own wavevectors.", "The remaining notes are on the crystal's structure and ground state.", "At its size, the gap in r²SCAN is typically 20 to 40% too narrow, by our tests, and can be under half the real one."]}, "run_times": {"this_property": ["Drawing of randomly displaced supercells: 1 s on 4 vCPUs (Intel Xeon).", "r²SCAN single point, 96 runs: from 6 s (60 atoms, 6 k-points) to 65 s (60 atoms, 16 k-points) on 16 vCPUs, summing to 28 min.", "r²SCAN single point, 26 runs: from 28 s (36 atoms, 9 k-points) to 67 s (48 atoms, 2×2×2 k-mesh) on 4 vCPUs (Intel Xeon), summing to 19 min.", "r²SCAN DFPT permittivity and Born charges with their ground state (12 atoms, 240 k-points, further k-points of its own for the field's response): 48 s on 16 vCPUs (Intel Xeon).", "phono3py and FourPhonon, phonon Boltzmann transport with three-phonon scattering and randomly sampled four-phonon processes, after a fit of force constants to given forces (12 atoms, 729 three-phonon q-points): 6.0 min on 16 vCPUs (AMD EPYC).", "Together these used 11 vCPU-hours."]}}